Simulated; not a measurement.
{"molecule": "SiHFClI", "what": "The cross section and rate for the ionisation of chlorofluoroiodosilane by electrons, with its polarisability, in the gas", "formula": "HClFISi", "about": "Each species is calculated as one molecule in vacuum, in its lowest form found. Molecules are chosen to fill series, and some have never been made.", "method": {"structure": "The lowest form found of the neutral, a singlet, from starts that the learned potential OrbMol-v2 proposed. It was relaxed in ωB97X-D3(BJ), in PySCF.", "cross_section": "The binary-encounter-Bethe (BEB) model of Kim and Rudd (Phys. Rev. A 50, 3954), a formula with no fitted constant, on the binding and kinetic energies of Hartree–Fock orbitals from PySCF 2.15.1. Those are in def2-TZVP. The level with the largest share (92%) of the orbital that ωB97X-D3(BJ)'s ion lacks is moved to ωB97M-V's vertical ionisation energy, as is any that lies above that, and the others keep Hartree–Fock's energies, which are often too deep. The rates depend strongly on those levels, so they're rougher than the peak. It's the total over all the ions that a collision gives, but leaves out excitation followed by autoionisation. Orbitals of like energies are listed together. Atoms beyond Ne have that basis uncontracted, and SBKJC core potentials, after Huo and Kim (Chem. Phys. Lett. 319, 576). Ionisation from those cores is left out.", "on_G₀W₀'s_levels": "The same sum, on ωB97X-D3(BJ)'s orbitals in that basis, with their binding energies from PySCF's G₀W₀ (density-fitted, by analytic continuation), and with no level moved. Each estimates a band of the photoelectron spectrum, without spin–orbit coupling, though beyond about 20 eV a real band often breaks up into satellites. Levels that DFT puts deeper than 40 eV only keep DFT's energies, and are marked so. A level's make-up is Löwdin's, in the free atoms' orbitals.", "dipole_and_polarisability": "ωB97M-V without its VV10 term, in PySCF, with all electrons in x2c-TZVPPall and diffuse functions. The polarisability is the electronic part alone, from the dipole in small static fields."}, "checks_against_measurements": ["On 13 measured peak cross sections of main-group molecules (etchants, CO2 and halides of Si, Ga, Ge and Sn), BEB on Hartree–Fock's levels is off by a mean of 1.54 Å² (20.6%), and it misses the limits that were set beforehand (20% in values, 50% in their differences, and 85% of those with the right sign). Its mean signed error is -9.8%, and its largest is 3.71 Å². Its differences between related molecules are 38% off, and 10 of the 11 that are clearly not zero have the right sign. On those 13, BEB on G₀W₀'s levels is off by 22.7%, and misses the limits too. On 7 more (alcohols, oxides of nitrogen and C2H2), which are too few to judge, the two are off by 12.5% and 20.6%, or 16.1% and 19.5% with a rough value for SiMe4.", "The rates, and the cross sections away from the peak, aren't checked.", "On 240 measured photoelectron bands up to 20 eV, of 50 small closed-shell molecules with no metal (matched in order), G₀W₀ is off by a mean of 0.24 eV (1.6%) and at most 1.0 eV, which passes the limit of 3% that was set beforehand. On 58 measured first bands of closed shells, many with heavy atoms, G₀W₀ is off by a mean of 0.15 eV (1.3%) and at most 0.5 eV, which passes the limit of 3% that was set beforehand. Radicals' aren't checked.", "On 16 measured polarisabilities (of hydrides, halides, three metallocenes and OsO4), ωB97M-V is off by a mean of 0.31 Å³ (3.6%), which passes the limit of 6% that was set beforehand, as do its trends. It had no case like this one, so this counts as unchecked."], "vertical_ionisation_energy_eV": {"ωB97M-V": 10.18, "PBE0-D3(BJ)": 10.15, "r²SCAN-D4": 10.09, "B2GP-PLYP-D3(BJ)": 10.2, "CCSD(T)": 10.26}, "Hartree–Fock_orbitals_[binding_eV,kinetic_eV,electrons]": [[10.8, 13.9, 4, "moved to the ionisation energy"], [12.4, 20.1, 2], [13.5, 23.8, 2], [14.1, 22.0, 2], [15.0, 25.4, 2], [17.7, 33.7, 2], [18.9, 75.4, 4], [21.3, 60.2, 2], [25.3, 10.9, 2], [30.7, 14.2, 2], [44.0, 102.3, 2], [716.0, 1013.4, 2]], "BEB_cross_section_Å²": {"12 eV": 0.706, "15 eV": 2.19, "20 eV": 4.9, "30 eV": 8.54, "50 eV": 11.2, "70 eV": 11.6, "100 eV": 11.1, "200 eV": 8.55, "500 eV": 4.93, "1000 eV": 2.97}, "its_peak": {"eV": 68, "Å²": 11.6}, "BEB_rate_coefficient_for_Maxwellian_electrons_m³_per_s": {"kT = 2 eV": {"value": 3.6e-16, "with_the_methods'_highest_and_lowest_ionisation_energies": [3.4e-16, 3.8e-16]}, "kT = 3 eV": {"value": 2.9e-15, "with_the_methods'_highest_and_lowest_ionisation_energies": [2.8e-15, 3e-15]}, "kT = 5 eV": {"value": 1.8e-14, "with_the_methods'_highest_and_lowest_ionisation_energies": [1.8e-14, 1.8e-14]}, "kT = 10 eV": {"value": 8.7e-14, "with_the_methods'_highest_and_lowest_ionisation_energies": [8.7e-14, 8.9e-14]}}, "on_G₀W₀'s_levels": {"G₀W₀_levels_[binding_eV,kinetic_eV,electrons,make-up]": [[10.6, 14.6, 4, "92% I 5p"], [12.0, 22.1, 2, "42% Cl 3p, 34% I 5p"], [12.8, 25.0, 2, "88% Cl 3p"], [13.4, 25.9, 2, "53% Cl 3p, 23% I 5p"], [14.1, 34.5, 2, "40% Cl 3p, 21% F 2p"], [16.3, 60.4, 2, "64% F 2p"], [16.7, 65.4, 2, "72% F 2p"], [16.8, 57.6, 2, "62% F 2p"], [19.2, 47.4, 2, "47% F 2p"], [22.0, 10.8, 2, "78% I 5s"], [26.1, 14.4, 2, "80% Cl 3s"], [37.8, 102.4, 2, "86% F 2s"], [674.3, 1012.9, 2, "100% F 1s", "DFT's"]], "BEB_cross_section_Å²": {"12 eV": 0.502, "15 eV": 2.14, "20 eV": 5.02, "30 eV": 8.98, "50 eV": 11.9, "70 eV": 12.3, "100 eV": 11.8, "200 eV": 9.11, "500 eV": 5.26, "1000 eV": 3.17}, "its_peak": {"eV": 68, "Å²": 12.3}, "BEB_rate_coefficient_for_Maxwellian_electrons_m³_per_s": {"kT = 2 eV": 3.1e-16, "kT = 3 eV": 2.7e-15, "kT = 5 eV": 1.8e-14, "kT = 10 eV": 9.1e-14}, "agreement": "Its first level, at 10.52 eV, is within 1% of ωB97M-V's vertical ionisation energy without its spin–orbit shift. Its peak is 6% above that on Hartree–Fock's levels, and its rate at kT = 3 eV is 5% below theirs."}, "in_ωB97M-V": {"dipole_moment_D": 0.99, "mean_polarisability_Å³": 10.7}, "atoms_in_ωB97X-D3(BJ)_Å": "Si 0.000 0.000 0.000; H 1.098 -0.764 -0.600; F 0.449 1.518 0.136; Cl -0.395 -0.710 1.856; I -1.961 -0.100 -1.365", "run_times": ["ωB97X-D3(BJ) relaxations of a neutral species, with its vibrations, and its single points in four functionals and with spin–orbit coupling, and its ions at that structure, its Hartree–Fock orbitals and its dipole in small fields, in PySCF (5 atoms): 304 s on 4 vCPUs (AMD EPYC).", "ωB97X-D3(BJ) single points of a neutral and its cation, with the neutral's Hartree–Fock orbitals and G0W0 levels, in PySCF (5 atoms): 41 s on 4 vCPUs (Intel Xeon)."]}